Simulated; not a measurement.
{"formula": "BaSrS2", "space_group": "P6_3/mmc", "property": "spin–orbit splittings at the band edges", "method": {"name": "r²SCAN with spin–orbit coupling", "program": "dft", "known_error": "In our tests on 11 semiconductors with no atom heavier than tellurium, r²SCAN's split-off energies were typically 5% under the measured ones (in Carrier and Wei, arXiv:cond-mat/0403409), while its gaps are usually too narrow, and its spin splittings have had only one test against measurement (Sakano et al., arXiv:1205.3005)."}, "notes": ["The bands, and so the gap, were made self-consistent with spin–orbit coupling, with no atom moved.", "The crystal has an inversion, which with time reversal keeps every level twofold, so no band's spins are split.", "The remaining notes are on the crystal's structure and ground state.", "The gap in r²SCAN+rVV10 is typically 20 to 30% too narrow, by our tests."], "caution": "The crystal's structure or ground state is in some doubt; see the notes after the results.", "structure": {"cell": {"a": 4.317, "c": 14.661}, "sites": [["Ba", "2c", "1/3", "2/3", 0.25], ["Sr", "2a", 0, 0, 0], ["S", "4f", "1/3", "2/3", 0.6169]], "relaxed_in": "r²SCAN+rVV10", "starting_structure": "a calculated one from the Alexandria database"}, "values": {"r²SCAN_gap_without_the_coupling_eV": 2.54, "r²SCAN_gap_with_the_coupling_eV": 2.54, "valence_top_at": "Γ", "conduction_bottom_at": "M", "valence_spin_splitting_meV": 0, "valence_spin_splitting_coefficient_α_eV_Å": 0, "conduction_spin_splitting_meV": 0, "conduction_spin_splitting_coefficient_α_eV_Å": 0}, "ground_state": {"method": "r²SCAN+rVV10", "program": "dft", "energy_above_hull_meV_per_atom": 36, "magnetic_order": "none"}, "notes_on_the_results": {"notes": ["Without the coupling, neither edge is a threefold level that lies clear of the other bands, so no split-off energy is given.", "The remaining notes are on the crystal's structure and ground state.", "Another structure of this formula, one from Alexandria in space group R-3m, lies 23 meV per atom below the crystal."]}, "run_times": {"this_property": ["r²SCAN single point, 2 runs (8 atoms): 5 s (54 k-points) and 8 s (243 k-points) on 4 vCPUs (AMD EPYC).", "r²SCAN single point with band energies, 2 runs (8 atoms, 54 k-points): 8 s (bands at 8 k-points) and 11 s (bands at 47 k-points) on 4 vCPUs (AMD EPYC).", "r²SCAN+SOC single point with band energies (8 atoms, 54 k-points, with a search for the band edges over many further k-points): 10 s on 16 vCPUs (AMD EPYC).", "Together these used 4.8 vCPU-minutes."]}}